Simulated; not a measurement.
{"formula": "NaAgZnF4", "space_group": "Imma", "property": "point defect", "of": {"defect": "Zn on Na's site"}, "method": {"name": "HSE06 supercell at one k-point, with the atoms held where r²SCAN left them after a search in PBEsol, and corrected for its size", "program": "VASP 6.6.1, with our DFT code for the band gap and the permittivities, and pydefect 0.10.1 for the correction"}, "notes": ["Charges from +1 to −1 were calculated, in a supercell of 84 atoms whose images lie 11.3 Å apart. There, at one mean-value k-point, away from Γ, VASP relaxed eleven defect structures with PBEsol, and then, with r²SCAN, the best at each charge that the defect held. A relaxation stops, often at its first step in the second functional, once it is predicted to gain under 4 meV more in the first or 8 meV in the second, and that gain is counted. One that runs out of steps may have up to 50 meV left. The size correction (after Kumagai and Oba) uses a static permittivity of 5.4 to 6.9 by axis.", "Only the nearest neighbours are listed, so longer bonds may be left out.", "The remaining notes are on the crystal's structure and ground state.", "r²SCAN puts Cu's and Ag's filled d levels too high, so such a compound's gap is typically 1 to 2 eV too narrow, and can close."], "caution": "Some of these results are doubtful; see the notes after them.", "structure": {"cell": {"a": 6.292, "b": 6.698, "c": 9.392}, "sites": [["Na", "4a", 0, 0, 0], ["Ag", "4e", 0, 0.25, 0.6296], ["Zn", "4c", 0.25, 0.25, 0.25], ["F", "8h", 0, 0.0468, 0.244], ["F", "8i", 0.2338, 0.25, 0.0404]], "relaxed_in": "r²SCAN", "starting_structure": "a calculated one from the Alexandria database"}, "values": {"host_band_gap_eV": 3.78, "stable_charges": [1, 0], "transition_levels": [{"charges": "+1/0", "above_valence_band_eV": 3.58, "below_conduction_band_eV": 0.2, "kind": "shallow donor"}]}, "ground_state": {"method": "r²SCAN", "program": "our DFT code", "energy_above_hull_meV_per_atom": 48, "magnetic_order": "none"}, "notes_on_the_results": {"notes": ["VASP then ran HSE06 on three of the defect's structures and on the perfect cell, with the atoms held. Those are the states that were stable in r²SCAN or might become so, and the hybrid hasn't tested any other charge. The valence-band top is the perfect cell's highest level, moved by r²SCAN's step from its k-point to the true top, and the gap of 3.8 eV is HSE06's by our DFT code.", "As the Fermi level rises through the gap, the defect's charge goes from +1 to 0. (+1/0) is shallow: no deeper state of its electron was found, and a hydrogen-like model with a calculated band mass of 0.55 free-electron masses binds it by roughly 0.2 eV. No negative state was found to be stable in the gap (though −1 misses by only 0.14 eV).", "Counting from the valence-band top, the study from r²SCAN's energies, in the same gap, has (+1/−1) at 3.41 eV.", "At a charge of +1, it has 6 F at 2.02 to 2.11 Å, where Na had 6 F at 2.26 to 2.31 Å.", "At a charge of −1 the extra electrons spread widely from each of the search's usual starting structures that settled in PBEsol, whose conduction band lies too low. So four distorted starting structures were relaxed again at a k-point where that band lies 0.70 eV higher. The lowest structure that kept those electrons localised was relaxed in r²SCAN at the usual k-point, and kept them there too.", "A shallow level's depth isn't the hybrid's own, since the model takes its mass and permittivity from the study in r²SCAN. HSE06 often makes so wide a gap too narrow, by a few tenths of an eV or, in the widest, by over 2 eV, so levels may lie further from one edge or both than is given, and one just inside the true gap may be missed."], "on_the_method": {"known_error": "This sort of defect wasn't checked systematically, but donors' levels deeper than 0.1 eV were 0.3 eV from measured ones on average, and anion vacancies' 0.5 eV."}}, "run_times": {"this_property": ["Our DFT code, r²SCAN single point (14 atoms, 48 k-points): 10 s on 4 vCPUs (Intel Xeon).", "Our DFT code, HSE06 single point with band energies (14 atoms, 48 k-points, bands at 1 k-point): 52 s on 16 vCPUs (Intel Xeon).", "Our DFT code, r²SCAN single point with band energies (14 atoms, 5×5×5 k-mesh, bands at 4 k-points): 16 s on 4 vCPUs (Intel Xeon).", "Our DFT code, r²SCAN DFPT Γ-point phonons, permittivity and Born charges with their ground state (14 atoms, 72 k-points, further k-points of its own for the field's response): 79 s on 16 vCPUs (Intel Xeon).", "pydefect, finite-size charge corrections, 13 runs: 2 to 3 s each on 4 vCPUs (AMD EPYC), summing to 34 s.", "Its runs, timed or not, include those on the perfect crystal, and the semilocal search for the defect's structures."]}}